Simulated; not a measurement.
{"formula": "Mg3Cr4(PO4)6", "space_group": "P-1", "property": "magnetic ground state among collinear orders", "method": {"name": "r²SCAN+U (U = 1 eV on Cr)", "program": "dft", "known_error": "On oxides and halides with a U in our tests, it told rightly whether a magnet has a net moment or is an antiferromagnet in 158 of 184, missed measured ordered moments by 0.3 μB on average, and gave an order to 10 of 11 that really have none. Its competing phases and elements may have used one too. Put on one zero, their energies agreed within 0.13 meV per atom in nine of ten, but about one magnetic run in fifty ended in another state."}, "notes": ["The moments are spins alone, and a site's is that within a sphere whose radius is about 0.4 of its atom's shortest bond.", "A label such as Cr1 counts that element's sites, in the structure's order.", "In our tests on oxides, the gap in r²SCAN with a U missed measured ones by 0.5 eV on average, and was about as often too wide as too narrow."], "caution": "Some of these results are doubtful; see the notes after them.", "values": {"magnetic_order": "antiferromagnetic", "kind_of_order_is_decided_in_this_method": true, "net_moment_μB_per_formula_unit": 0.0, "site_moments_μB": {"Cr1": [2.37, -2.37], "Cr2": [2.36, -2.36]}, "list_of_orders": [{"order": "the ground state's order (spins opposed in all of the Cr2–Cr2 pairs at 3.01 Å, none of the Cr1–Cr1 pairs at 3.22 Å, all of the Cr1–Cr2 pairs at 4.34 Å and all of the Cr1–Cr1 pairs at 4.74 Å)", "energy_meV_per_magnetic_atom": -5.7}, {"order": "spins opposed in all of the Cr2–Cr2 pairs at 3.01 Å, none of the Cr1–Cr1 pairs at 3.22 Å, all of the Cr1–Cr2 pairs at 4.34 Å and none of the Cr1–Cr1 pairs at 4.74 Å", "energy_meV_per_magnetic_atom": -5.3}, {"order": "spins opposed in all of the Cr2–Cr2 pairs at 3.01 Å, all of the Cr1–Cr1 pairs at 3.22 Å, all of the Cr1–Cr2 pairs at 4.34 Å and all of the Cr1–Cr1 pairs at 4.74 Å", "energy_meV_per_magnetic_atom": -4.8}, {"order": "parallel spins", "energy_meV_per_magnetic_atom": 0}]}, "structure": {"cell": {"a": 6.281, "b": 7.864, "c": 9.25, "alpha": 105.18, "beta": 108.15, "gamma": 101.58}, "sites": [["Mg", "1a", 0, 0, 0], ["Mg", "2i", 0.2839, 0.8098, 0.2904], ["Cr", "2i", 0.0508, 0.716, 0.5232], ["Cr", "2i", 0.3821, 0.4593, 0.1101], ["P", "2i", 0.0939, 0.5963, 0.8338], ["P", "2i", 0.2252, 0.1471, 0.7668], ["P", "2i", 0.3914, 0.234, 0.3669], ["O", "2i", 0.0119, 0.1876, 0.6577], ["O", "2i", 0.0708, 0.5484, 0.6543], ["O", "2i", 0.1159, 0.7914, 0.9171], ["O", "2i", 0.1205, 0.536, 0.1599], ["O", "2i", 0.2082, 0.9465, 0.7027], ["O", "2i", 0.2231, 0.1994, 0.9408], ["O", "2i", 0.2458, 0.2863, 0.4648], ["O", "2i", 0.2677, 0.0383, 0.2371], ["O", "2i", 0.3154, 0.5426, 0.9186], ["O", "2i", 0.3728, 0.7633, 0.5066], ["O", "2i", 0.4493, 0.3714, 0.2856], ["O", "2i", 0.4568, 0.2657, 0.7694]], "relaxed_in": "r²SCAN+U (U = 1 eV on Cr)", "starting_structure": "a calculated one from the Open Quantum Materials Database"}, "ground_state": {"method": "r²SCAN+U", "program": "dft", "energy_above_hull_meV_per_atom": 0}, "notes_on_the_results": {"notes": ["By their coarse meshes of k-points, the list's energies can be several meV off.", "Spins are opposed in all of the Cr2–Cr2 pairs at 2.99 Å and in none of the Cr1–Cr1 pairs at 3.21 Å.", "This is the lowest state found from 35 collinear starts. The list's distances and energies, per Cr, are from rougher runs with fewer k-points, on the structure relaxed from parallel spins. With the two compared states relaxed and with the full k-points, this state lies 6.2 meV per Cr below parallel spins. The list leaves out further states, from −4.5 up."]}}